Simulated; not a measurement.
{"formula": "La3Pd2Pt2Ge4", "space_group": "Immm", "property": "orbital make-up of the electronic states", "method": {"name": "r²SCAN, with Löwdin's projections of the states", "program": "our DFT code", "known_error": "In our tests on 61 crystals, our DFT code and VASP agreed within 0.05 eV on a centre and 1 point on a share nine times in ten, but another choice of orbitals often changes a share by 10 to 60% of itself, and typically moves a centre by 0.1 eV, or by 0.3 for an early metal's d and 0.7 for a metal's p."}, "notes": ["Our DFT code projects the states on free atoms' orbitals, made orthogonal by Löwdin's method, and our own script averages over energy, so counts and shares are approximate.", "A shell's centre is the mean energy of the middle 80% of its filled states, over all its element's atoms, and its marks are the means around their 10% and 90% points. Its count includes its share of the bonds, so a formally empty shell has one too.", "Energies are from the Fermi level, and states are counted down to −12 eV, or −17 for La 5d, Ge 4s and Ge 4p. A shell may have gaps between its marks, so its centre is a mean and needn't be a level. Weight in a distant band can pull a mark far out, and the centre too.", "Densities of states are of both spins, and are converged to about 5%, except beside narrow peaks and in dips. Those at the Fermi level are averaged over about 0.1 eV, so beside a steep edge they take in its tail.", "The rest of the states lies in shells that aren't named, such as most elements' outer s, or in no orbital, as between the atoms. Most metals' empty p shells aren't projected on, so their neighbours' counts and shares take in part of that weight.", "The d shell of La is wide enough to take in part of the neighbours' states, so its weight in the filled states and at the Fermi level can be too high.", "The f shell of La is empty in the free atom, so its count is mixed in from other states, and its weight in the filled states and at the Fermi level depends much on the projection.", "These states are calculated without spin–orbit coupling, which would split Pt 5d."], "structure": {"cell": {"a": 4.262, "b": 4.398, "c": 25.125}, "sites": [["La", "2a", 0, 0, 0], ["La", "4j", 0.5, 0, 0.3514], ["Pd", "4j", 0.5, 0, 0.0973], ["Pt", "4i", 0, 0, 0.2484], ["Ge", "4i", 0, 0, 0.45], ["Ge", "4j", 0.5, 0, 0.1964]], "relaxed_in": "r²SCAN", "starting_structure": "a calculated one from the Open Quantum Materials Database"}, "values": {"filled_shells": {"La 5d": {"electrons_per_atom": 2.0, "centre_eV": -2.48, "lower_mark_eV": -7.4, "upper_mark_eV": -0.3}, "La 4f": {"electrons_per_atom": 0.2, "centre_eV": -1.88, "lower_mark_eV": -5.0, "upper_mark_eV": -0.2}, "Pd 4d": {"electrons_per_atom": 9.2, "centre_eV": -3.38, "lower_mark_eV": -4.5, "upper_mark_eV": -2.1}, "Pt 5d": {"electrons_per_atom": 9.0, "centre_eV": -3.79, "lower_mark_eV": -5.6, "upper_mark_eV": -1.8}, "Ge 4s": {"electrons_per_atom": 1.4, "centre_eV": -8.89, "lower_mark_eV": -10.3, "upper_mark_eV": -3.7}, "Ge 4p": {"electrons_per_atom": 2.9, "centre_eV": -2.98, "lower_mark_eV": -5.8, "upper_mark_eV": -0.5}}, "states_at_the_fermi_level_per_eV_per_atom": 0.61, "mean_states_per_eV_per_atom_in_ranges_from_the_fermi_level": {"−1.5 to 0 eV": 0.58, "−0.3 to 0 eV": 0.65, "0 to 0.3 eV": 0.59, "0 to 1.5 eV": 0.48}, "shares_at_the_fermi_level_percent": {"La 5d": 36, "Ge 4p": 30, "Pt 5d": 14, "Pd 4d": 6, "La 4f": 4, "Ge 4s": 1, "the rest": 8}, "states_at_the_fermi_level_per_eV_per_atom_of_its_element": {"La 5d": 0.81, "La 4f": 0.091, "Pd 4d": 0.21, "Pt 5d": 0.46, "Ge 4s": 0.025, "Ge 4p": 0.5}}, "ground_state": {"method": "r²SCAN", "program": "our DFT code", "energy_above_hull_meV_per_atom": 57, "magnetic_order": "none"}, "notes_on_the_results": {"notes": ["Within 1.5 eV of the Fermi level the density of states, per eV and atom and averaged over about 0.1 eV, is highest (0.68) at −0.30 eV. Within 1.5 eV of the Fermi level it is lowest (0.34) at +1.20 eV.", "The remaining notes are on the crystal's structure and ground state.", "The crystal lies 57 meV per atom above another structure of this formula, one built by analogy with a form of La₃Rh₂Pt₂Ge₄, in space group Immm too but with its atoms arranged differently."]}, "run_times": {"this_property": ["Our DFT code, r²SCAN single point with density of states (11 atoms, 9×9×9 k-mesh, 16×16×16 k-mesh for the density of states): 96 s on 16 vCPUs (Intel Xeon)."]}}